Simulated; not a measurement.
{"formula": "Hf3VFe4", "space_group": "P4/mmm", "property": "magnetic moments under pressure", "method": {"name": "r²SCAN, from cells of slightly less and more volume with the shape and atoms relaxed, at 0 K", "program": "dft", "known_error": "In our tests of r²SCAN on three strongly magnetic metals, the net moment's fall with pressure was within 12% of the measured one in two of them, but three times too small in YFe₂, and in 29 crystals whose d ln m/d ln V was 1 or more, another meta-GGA found no magnetic order in half, and typically differed by a factor of two in the rest."}, "notes": ["The values leave out spin–orbit coupling.", "The remaining notes are on the crystal's structure and ground state.", "r²SCAN puts the magnetic metals Cr, Fe and Co too low in energy beside many of their compounds, so one that has been made can seem unstable, most of all where that element is among its competing phases.", "r²SCAN can give a metal moments that are too large, or that the real one lacks, and can choose the wrong order."], "caution": "Some of these results are doubtful; see the notes after them.", "values": {"log_moment_slope_with_log_volume": 4.75, "hydrostatic_bulk_modulus_GPa": 119}, "structure": {"cell": {"a": 3.096, "c": 12.54}, "sites": [["Hf", "1a", 0, 0, 0], ["Hf", "2g", 0, 0, 0.2521], ["V", "1b", 0, 0, 0.5], ["Fe", "2h", 0.5, 0.5, 0.1276], ["Fe", "2h", 0.5, 0.5, 0.39]], "relaxed_in": "r²SCAN", "starting_structure": "a guess, made by putting other elements into a known structure and scaling its cell"}, "ground_state": {"method": "r²SCAN", "program": "dft", "energy_above_hull_meV_per_atom": 121, "magnetic_order": "ferrimagnetic"}, "notes_on_the_results": {"notes": ["With 2% less and more volume (steps of 0.02 in ln V), and the shape and atoms relaxed, in the same magnetic order, the pressure changes by +2.54 and −2.20 GPa, which is a bulk modulus of 119 GPa. Each 1% of volume changes a by 0.39% and c by 0.22%.", "The integral of the spin density's size, which is 1.36 μB per atom, changes by −9.76% when squeezed and by +9.25% when stretched, so d ln m/d ln V is 4.75. The net moment changes by −0.231 and +0.277 μB per formula unit.", "Its elastic constants give a hydrostatic bulk modulus of 128 GPa instead, so the modulus and any slopes are rough."]}, "run_times": {"this_property": ["r²SCAN relaxation in a fixed cell, 5 runs (8 atoms, 726 k-points, spin-polarised): from 28 s to 46 s (both of those: 3 steps) on 16 vCPUs, summing to 3.2 min."]}}